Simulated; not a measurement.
{"title": "A matched pair for the selective deposition of SiO₂: Si(OH)(OtBu)₃, with BuSH as the inhibitor, on Mo(110) and on SiO₂", "precursor": "Si(OH)(OtBu)₃ [tris(tert-butoxy)(hydroxy)silane]", "inhibitor": "BuSH [butanethiol]", "co-reactant": "H₂O [water]", "series": ["Selective deposition: Si(OH)(OtBu)₃ [tris(tert-butoxy)(hydroxy)silane], after BuSH [butanethiol], on two surfaces. The first is each member in turn, and the second is amorphous SiO₂ with 4.1 OH per nm²", "Selective deposition: each precursor, after BuSH [butanethiol], on two surfaces. The first is bare Mo(110), and the second is amorphous SiO₂ with 4.1 OH per nm²"], "method": "Plane-wave PAW DFT, on periodic slabs. Learned potentials quenched any glass and proposed the poses and paths, and r²SCAN+rVV10 refined the lowest, so it gives the structures, bond lengths and charges. The other functionals' energies are single points on those structures, with hybrids only where the slab has a gap. A lower pose or path may exist, and only a few sorts of first reaction were searched. On a layer those were up to three sorts at what is left of the surface, and one attack on the inhibitor.", "known_errors": "Such calculations failed our test of whether they predict a measured selectivity. A kinetic rule, which we fixed beforehand, turned their energies into a call of growth on one surface, on the other, or with no selectivity. It was right for 22 of 50 published cases (44%), where always saying “no selectivity” is right for 25. Of the 25 selective cases it got 6 and had 3 backwards, and it called 9 of the other 25 selective. Where all the functionals agreed it was right for 19 of 38. On 24 further cases it got 11, as does that same guess. This tests the slabs, the energies and that rule together, and says nothing of any one energy's accuracy. The simpler comparisons of rates that are given here weren't tested themselves, and neither they nor the methods' agreement should be read as a forecast of whether or where a film grows. Each surface is one small, ideal patch, which is taken to stay as it is. A rate is that of the most reactive site that was found, however scarce, so a face with few such sites can seem as reactive as one with many. Steps, grain boundaries, dirt, later reactions, the precursor's decomposition in the gas and the growth of nuclei are left out, so a ratio of first steps' rates isn't a film's selectivity. This method's transition states missed our check against measurements: r²SCAN+rVV10 put 18 of 19, mostly of small molecules on silicon and metals, lower against the gas than experiments do, and was off by 0.38 eV on average (76% of their mean size, or 3.7 decades in a rate at 250 °C), and rev-vdW-DF2 by 0.30 eV (59%). A second check judged r²SCAN+rVV10's mean errors by pass marks that we fixed beforehand. Its measurements are mostly of small molecules, and its desorptions mostly of weakly bound ones, near 200 K. The 55 free-energy barriers to desorption from metals were 22% off, mostly too high, which passes, but is no better than guessing one value for all (rev-vdW-DF2 was 30% off, mostly too low, and misses). Without Au and Ag r²SCAN+rVV10's error is 32%, which would miss. The 31 on bare oxides and graphite were 18% off, which passes (rev-vdW-DF2 was 29% off, and misses). The 20 prefactors of desorption were 1.5 decades off, mostly too high, which only just passes, but is no better than guessing one value for all. The 16 free-energy barriers to a first reaction on metals were 26% off, mostly too low, which misses (rev-vdW-DF2 was 26% off, mostly too low, and misses). The 14 free-energy barriers to a layer's decomposition on metals were 51% off, mostly too high, which misses, and is no better than guessing one value for all (rev-vdW-DF2 was 50% off, and misses). The worst was four times too high, in a perfect layer that left its fragments no free site, and 3 more layers gave no value. The 10 chances that a precursor reacts at a collision were 4.2 decades off, too high in 8, which misses, and is no better than guessing one value for all (rev-vdW-DF2 was 4.0 decades off, too high in 8, and misses). About half of those references are our estimates from the dose that saturates a face, whereas the calculation is for its best site. The 12 chances that H₂ or CH₄ reacts at a collision with a metal were 1.6 decades off, too high in 12, which passes (rev-vdW-DF2 was 1.0 decades off, too high in 10, and passes). The 43 full layers' densities were 27% off, which misses. On metals the outcome was right for 42 of 43 molecules that react on heating, and 18 of 27 that leave whole, which misses. Another 5 of its slowest cases hadn't ended. No rate was checked for a precursor of Mo, Ru or Hf, on a native oxide, or for any precursor on a layer. The SiO₂ slab isn't in its lowest form. The values here count from the slab as it was prepared, unless they say otherwise.", "definitions": "Energies are electronic ones, in eV, with no zero-point term. A binding energy, a top and a reaction energy count from the surface and the molecule apart, and are negative where they lie lower. A reaction's top is its highest saddle, or what stands in for one, and its products may lie higher still. Its barrier is that top above the whole molecule's bound state, as it's given. No barrier was searched between that state and the gas or a path's start, so the desorption barrier is taken as the binding's size. A reaction's values are those of the site where its path was followed, and its product may lie lower at another. A table of the fastest reaction's rates takes each method's own fastest at each temperature. But on a layer each reaction's way in from the gas was followed too, and gives the top where it's the harder step. A layer's loss counts from the intact layer, with any co-reactant apart. It's that of one of the better-held molecules, so a weaker one may go sooner, and the last ones later. A method that has no value for it is given r²SCAN+rVV10's in the fates. Those and the uptakes are a freshly dosed layer's, before any co-reactant. A star marks what is bound to the surface, and ·H a molecule or ligand that has taken up a hydrogen.", "rates": {"about": "Rates are by transition-state theory, from each named method's energies on r²SCAN+rVV10's structures, with a value for each temperature. The spread is the range of the methods' logarithms. rev-vdW-DF2 and optB88-vdW are close kin, so their agreement shows little. Gases are ideal, with their translation, rigid rotation, symmetry number and spin. Calculated vibrations are r²SCAN+rVV10's harmonic ones, of the whole molecule and of the surface's light atoms that it engages. A small imaginary one counts as real, and any under 50 cm⁻¹ is raised to that. Estimated vibrations come from a rule of ours, which turns a gas's rigid motions into soft vibrations and is fitted to calculated ones, so their prefactors are only typical ones. On 919 calculated states, most of them outside that fit, it misses the free energy's thermal part by 12% on average (about 13-fold in a rate at 280 °C), and by far more with bulky ligands, so it's shifted to match a like calculated state where there is one. For a bulky precursor that is bonded or reacting on an insulator's layer, that shift instead comes from fits of ours to how tightly its structure is held, made on about 4,000 calculated states. With each face left out in turn, they miss those states' thermal part by 5% on average (about threefold in a rate at 250 °C). They're less sure in the most crowded states, and at a top that is no saddle. On a conductor's layer the same fits are used, and are less sure, since they were made on insulators. They're corrected there by half of their mean miss on the clean face, for that precursor or else for others. Every site is taken to cover 0.2 nm², to match the calculated one, to ignore its neighbours and to trap each molecule that strikes it while it's empty. Desorption follows from that by detailed balance. “At once” marks a constant over kT/h, about 10¹³ s⁻¹, where this theory fails and no spread is given. A reaction's rate is how fast an unreacted site is converted for good, if that were its only reaction. A product can fall back until its by-product leaves, or until a further step uses it up, which is assumed to take a second. Only the time that a site spends unreacted is counted, so a rate can exceed that step's. A layer's group that leaves as a molecule counts as lost only once it's in the gas. An H atom that splits off an arriving molecule on a metal is assumed not to return. The rate includes the wait for a molecule, so it can't exceed the collisions, and methods that all reach that limit may still differ on the barrier. Tunnelling, other conformers and a weakly bound molecule's free gliding are left out, so the spread isn't the whole error. These are single steps on an ideal face, and not rates of growth.", "celsius": [150, 250, 350], "pressures_Pa": {"precursor": 10, "inhibitor": 100, "co-reactant": 100}}, "surfaces": {"Mo(110)": {"is": "bare Mo(110)", "work_function_eV": {"r²SCAN+rVV10": 4.74}}, "SiO₂": {"is": "amorphous SiO₂ with 4.1 OH per nm²", "note": "This is one patch of 1.5 nm² of one glass, whose sites differ from each other and from other patches'. It has strained small rings, and hollows about 5 Å deep.", "slab's_band_edges_from_the_vacuum_eV": {"r²SCAN+rVV10": {"highest_filled": -8.15, "lowest_empty": -1.93}, "HSE06-D3(BJ)": {"highest_filled": -9.09, "lowest_empty": -1.75}}}}, "precursor_on_the_clean_surfaces": {"Mo(110)": {"cell": "1.12 nm², 64 atoms before the gas, 3×3 k-points and 540 eV", "doubts": ["Some of these results are doubtful; see the notes after them."], "whole_molecule": {"held_by": "2 bonds between its Si and the face's Mo and 4 bonds between its O and the face's Mo", "shortest_distances_Å": {"its Si to the face's Mo": 2.65, "its O to the face's Mo": 2.17}, "its_most_stretched_bond": "Si–O, by 23%", "bader_charge_of_the_bound_molecule_e": -1.06, "binding_energy_eV": {"r²SCAN+rVV10": -1.94, "rev-vdW-DF2": -1.59, "optB88-vdW": -1.7, "spread": "0.35 eV (18%)"}, "vibrations": "calculated", "desorption": {"log10_prefactor_per_second_at_250_C": 20.5, "log10_rate_constant_per_second": {"r²SCAN+rVV10": [-3.1, 1.4, 4.5], "rev-vdW-DF2": [1.0, 4.8, 7.3], "optB88-vdW": [-0.2, 3.8, 6.4], "spread": [4.1, 3.4, 2.8]}}}, "fastest_reaction_by_r²SCAN+rVV10_at_250_C": {"equation": "Si(OH)(OtBu)₃ → Si(OH)(OtBu)₂* + OtBu*", "doubts": ["Some of these results are doubtful; see the notes after them."], "sort": "scission of its Si–OtBu bond", "lengths_at_its_top_Å": {"Si–O, parting": 2.05}, "bader_charge_of_the_gas's_atoms_at_its_end_e": -1.3, "reaction_energy_eV": {"r²SCAN+rVV10": -3.23, "rev-vdW-DF2": -2.84, "optB88-vdW": -2.96, "spread": "0.39 eV (12%)"}, "vibrations": "calculated and estimated", "log10_prefactor_per_second_at_250_C": 12.6, "notes_on_the_results": {"doubts": ["On its path the molecule comes near its periodic image, so the values include that contact.", "Its reaction energy is that of a lower form of the product, to which no way was calculated."]}}, "other_reactions": [{"equation": "Si(OH)(OtBu)₃ → Si(OtBu)₃* + OH*", "doubts": ["Some of these results are doubtful; see the notes after them."], "r²SCAN+rVV10": {"reaction_energy_eV": -2.72}, "notes_on_the_results": {"doubts": ["On its path the molecule comes near its periodic image, so the values include that contact.", "Its reaction energy is that of a lower form of the product, to which no way was calculated."]}}, {"equation": "Si(OH)(OtBu)₃ → C₁₂H₂₇O₄Si* + H*, by O–H scission", "doubts": ["Some of these results are doubtful; see the notes after them."], "r²SCAN+rVV10": {"reaction_energy_eV": -3.62}, "notes_on_the_results": {"doubts": ["On its path the molecule comes near its periodic image, so the values include that contact.", "Its reaction energy is that of a lower form of the product, to which no way was calculated."]}}], "notes_on_the_results": {"doubts": ["The bound molecule comes within 2.5 Å of its periodic image, so its energy includes that contact.", "The bound molecule has a bond far longer than in the gas (Si–O, by 23%), so it's only loosely called whole."]}}, "SiO₂": {"cell": "1.45 nm², 101 atoms before the gas, 1×1 k-points and 540 eV", "whole_molecule": {"held_by": "2 hydrogen bonds between its O and the face's H", "shortest_distances_Å": {"its O to the face's H": 1.61}, "bader_charge_of_the_bound_molecule_e": 0.08, "binding_energy_eV": {"r²SCAN+rVV10": -1.54, "rev-vdW-DF2": -1.44, "optB88-vdW": -1.87, "HSE06-D3(BJ)": -1.63, "ωB97M-V": -1.57, "spread": "0.43 eV (28%)"}, "vibrations": "calculated", "desorption": {"log10_prefactor_per_second_at_250_C": 19.8, "log10_rate_constant_per_second": {"r²SCAN+rVV10": [2.5, 5.8, 8.0], "rev-vdW-DF2": [3.6, 6.7, 8.8], "optB88-vdW": [-1.4, 2.7, 5.4], "HSE06-D3(BJ)": [1.4, 4.9, 7.3], "ωB97M-V": [2.2, 5.6, 7.8], "spread": [5.0, 4.0, 3.4]}}}, "fastest_reaction_by_r²SCAN+rVV10_at_250_C": {"equation": "Si(OH)(OtBu)₃ → C₁₂H₂₇O₄Si* + H*, by O–H scission, opening one of the face's Si–O bonds", "doubts": ["Some of these results are doubtful; see the notes after them."], "sort": "scission of its O–H bond", "lengths_at_its_top_Å": {"O–H, parting": 1.16, "O–Si, parting": 1.85, "H–O, forming": 1.24, "O–Si, forming": 1.78}, "bader_charge_of_the_gas's_atoms_at_its_end_e": -0.14, "reaction_energy_eV": {"r²SCAN+rVV10": -1.61, "rev-vdW-DF2": -1.4, "optB88-vdW": -1.84, "HSE06-D3(BJ)": -1.61, "ωB97M-V": -1.69, "spread": "0.44 eV (27%)"}, "vibrations": "calculated", "log10_prefactor_per_second_at_250_C": 12.6, "notes_on_the_results": {"doubts": ["By r²SCAN+rVV10 at 250 °C its product mostly falls back, so its rate rests on the assumed further step, and would be higher if that is quicker.", "Its reaction energy is that of a lower form of the product, to which no way was calculated."]}}, "other_reactions": [{"equation": "O–H* + Si(OH)(OtBu)₃ → O–Si(OH)(OtBu)₂* + tBuOH", "r²SCAN+rVV10": {"reaction_energy_with_the_by_product_in_the_gas_eV": -1.13}}, {"equation": "OH* + Si(OH)(OtBu)₃ → C₁₂H₂₇O₄Si* + H₂O", "r²SCAN+rVV10": {"reaction_energy_with_the_by_product_in_the_gas_eV": -0.79, "the_same_with_the_product_settled_to_a_lower_form_which_the_rates_do_not_use_eV": -0.9}}, {"equation": "O–H* + Si(OH)(OtBu)₃ → O–Si(OtBu)₃* + H₂O", "r²SCAN+rVV10": {"reaction_energy_with_the_by_product_in_the_gas_eV": -1.06}}]}}, "inhibitor_on_the_clean_surfaces": {"Mo(110)": {"cell": "1.12 nm², 64 atoms before the gas, 3×3 k-points and 510 eV", "whole_molecule": {"held_by": "2 bonds between its S and the face's Mo", "shortest_distances_Å": {"its S to the face's Mo": 2.42}, "bader_charge_of_the_bound_molecule_e": -0.24, "binding_energy_eV": {"r²SCAN+rVV10": -2.05, "rev-vdW-DF2": -1.85, "optB88-vdW": -1.84, "spread": "0.21 eV (10%)"}, "vibrations": "calculated", "desorption": {"log10_prefactor_per_second_at_250_C": 18.1, "log10_rate_constant_per_second": {"r²SCAN+rVV10": [-5.5, -0.9, 2.1], "rev-vdW-DF2": [-3.1, 1.0, 3.7], "optB88-vdW": [-2.9, 1.1, 3.8], "spread": [2.6, 2.0, 1.7]}}}, "fastest_reaction_by_r²SCAN+rVV10_at_250_C": {"equation": "BuSH → SBu* + H*, by S–H scission", "sort": "scission of its S–H bond", "lengths_at_its_top_Å": {"S–H, parting": 1.41}, "bader_charge_of_the_gas's_atoms_at_its_end_e": -1.1, "vibrations": "calculated", "log10_prefactor_per_second_at_250_C": 12.3}, "other_reactions": [{"equation": "BuSH → C₄H₉S* + H*"}, {"equation": "BuSH → C₄H₉S* + H*, by C–H scission"}]}, "SiO₂": {"cell": "1.45 nm², 101 atoms before the gas, 1×1 k-points and 540 eV", "whole_molecule": {"held_by": "2 hydrogen bonds between its S and the face's H", "shortest_distances_Å": {"its S to the face's H": 2.17}, "bader_charge_of_the_bound_molecule_e": 0.09, "binding_energy_eV": {"r²SCAN+rVV10": -0.94, "rev-vdW-DF2": -0.9, "optB88-vdW": -1.14, "HSE06-D3(BJ)": -1.03, "ωB97M-V": -0.94, "spread": "0.24 eV (26%)"}, "vibrations": "calculated", "desorption": {"log10_prefactor_per_second_at_250_C": 17.4, "log10_rate_constant_per_second": {"r²SCAN+rVV10": [7.6, 9.5, 10.8], "rev-vdW-DF2": [8.1, 9.9, 11.1], "optB88-vdW": [5.2, 7.5, 9.1], "HSE06-D3(BJ)": [6.5, 8.6, 10.0], "ωB97M-V": [7.6, 9.5, 10.8], "spread": [2.9, 2.4, 2.0]}}}, "fastest_reaction_by_r²SCAN+rVV10_at_250_C": {"equation": "OH* + BuSH → SBu* + H₂O", "sort": "condensation of its S–H with the face's O–H group", "lengths_at_its_top_Å": {"S–H, parting": 1.68, "Si–O, parting": 1.74, "H–O, forming": 1.16, "Si–S, forming": 2.47}, "desorption_barrier_of_the_by_product_eV": {"r²SCAN+rVV10": 0.2, "rev-vdW-DF2": 0.06, "optB88-vdW": 0.13, "HSE06-D3(BJ)": 0.06, "ωB97M-V": 0.17, "spread": "0.14 eV (70%)"}, "vibrations": "calculated", "log10_prefactor_per_second_at_250_C": 11.9}, "other_reactions": [{"equation": "BuSH → SBu* + H*, by S–H scission, opening one of the face's Si–O bonds", "notes_on_the_results": {"doubts": ["At 250 °C its product mostly falls back.", "A path with a saddle 0.12 eV lower was passed over, for its poorer product or its other stages."]}}]}}, "inhibitor_layers": {"Mo(110)": {"form": "a layer of C₄H₉S from BuSH, held by S–Mo bonds (BuSH → C₄H₉S* + ½ H₂)", "molecules_in_the_cell": 9, "molecules_per_nm2": 5.9, "height_Å": 7.8, "bonds_to_the_face": {"S–Mo": {"for_each_molecule": 3.0, "mean_Å": 2.52}}, "share_of_the_face_hidden_from_above": 1.0, "widest_opening_from_above_Å": 0.0, "widest_opening_with_one_missing_Å": 0.5, "energy_of_adding_the_first_eV": {"r²SCAN+rVV10": -3.02, "rev-vdW-DF2": -2.81, "optB88-vdW": -2.8, "spread": "0.22 eV (7%)"}, "loss_by_heat": {"equation": "C₄H₉S* → C₄H₉* + S*", "doubts": ["Some of these results are doubtful; see the notes after them."], "reaction_energy_eV": {"r²SCAN+rVV10": -0.21, "rev-vdW-DF2": -0.24, "optB88-vdW": -0.14, "spread": "0.10 eV (48%)"}, "vibrations": "calculated and estimated", "notes_on_the_results": {"doubts": ["By r²SCAN+rVV10 at 250 °C its product mostly falls back, so its rate of crossing is an upper limit on its decomposing by this path.", "In C₄H₉S* → C₄H₉* + S* nothing was followed to the gas. Its products were reached by no joined path, and may still lie far above their lowest places. So the molecule may decompose nearly as fast as it crosses that top.", "Its reaction energy is that of a lower form of the product, to which no way was calculated.", "The layer is crowded, in that its weakest molecule gains 0.7 eV less than a lone one in r²SCAN+rVV10. Any one molecule's loss can relieve that, so a fast loss may only thin the layer."]}}, "loss_by_H₂O": {"equation": "C₄H₉S* + H₂O → BuSH + OH*", "doubts": ["Some of these results are doubtful; see the notes after them."], "note": "In r²SCAN+rVV10 its top is crossed far faster than this, and the rate is set by the escape of what leaves.", "reaction_energy_with_the_by_product_adsorbed_eV": {"r²SCAN+rVV10": 0.27, "rev-vdW-DF2": 0.34, "optB88-vdW": 0.27, "spread": "0.07 eV (26%)"}, "reaction_energy_with_the_by_product_in_the_gas_eV": {"r²SCAN+rVV10": 1.65, "rev-vdW-DF2": 1.54, "optB88-vdW": 1.65, "spread": "0.11 eV (7%)"}, "vibrations": "calculated", "log10_rate_per_molecule_per_second": {"r²SCAN+rVV10": [-10.8, -7.2, -4.8], "rev-vdW-DF2": [-9.4, -6.1, -3.9], "optB88-vdW": [-10.8, -7.2, -4.8], "spread": [1.4, 1.1, 0.9]}, "notes_on_the_results": {"doubts": ["A stretch of its way has no located saddle, and a higher one may lie there.", "This is of H₂O's binding. No bound state of the whole molecule was found.", "The layer is crowded, in that its weakest molecule gains 0.7 eV less than a lone one in r²SCAN+rVV10. Any one molecule's loss can relieve that, so a fast loss may only thin the layer."]}}}, "SiO₂": {"form": "a layer of C₄H₉S from BuSH, held by S–Si bonds, in place of some of the face's OH (BuSH + OH* → C₄H₉S* + H₂O)", "molecules_in_the_cell": 5, "molecules_per_nm2": 3.4, "height_Å": 3.5, "bonds_to_the_face": {"S–Si": {"for_each_molecule": 1.0, "mean_Å": 2.11}}, "share_of_the_face_hidden_from_above": 0.94, "widest_opening_from_above_Å": 1.6, "widest_opening_with_one_missing_Å": 2.4, "face's_protons_left_in_the_cell": {"O–H": 1}, "energy_of_adding_the_first_eV": {"r²SCAN+rVV10": 0.24, "rev-vdW-DF2": 0.19, "optB88-vdW": 0.06, "HSE06-D3(BJ)": 0.06, "ωB97M-V": 0.2, "spread": "0.18 eV (75%)"}, "notes_on_the_results": {"doubts": ["By r²SCAN+rVV10 this form wouldn't be taken up in 100 s at 100 Pa and then stay for a second, between 100 and 300 °C, so the layer may not form.", "At 200 °C, with the inhibitor at 100 Pa and what it gives off at 0.1 Pa, this layer's free energy is about 1.7 eV a cell above that of the clean face, by r²SCAN+rVV10 and a lone molecule's thermal terms. So it would fill only with more of the inhibitor, or less of that gas."]}}}, "precursor_on_a_full_layer": {"Mo(110)": {"note": "These take the layer as given, though r²SCAN+rVV10 doesn't show it to stay at 150 or 250 or 350 °C.", "cell": "1.54 nm², with 214 atoms in the slab and its layer, 2×2 k-points and a cutoff of 540 eV", "not_searched": ["The clean face's reaction Si(OH)(OtBu)₃ → C₁₂H₂₇O₄Si* + H*, by O–H scission wasn't searched here."], "whole_molecule": {"held_by": "no bond or hydrogen bond, going by distances", "shortest_distances_Å": {"its H to an inhibitor's C": 2.6}, "height_of_its_Si_above_the_undisturbed_layer's_highest_heavy_atom_Å": 3.1, "bader_charge_of_the_bound_molecule_e": 0.0, "binding_energy_eV": {"r²SCAN+rVV10": -0.64, "rev-vdW-DF2": -0.56, "optB88-vdW": -0.89, "spread": "0.33 eV (52%)"}, "vibrations": "estimated", "desorption": {"log10_rate_constant_per_second": {"r²SCAN+rVV10": ["at once", "at once", "at once"], "rev-vdW-DF2": ["at once", "at once", "at once"], "optB88-vdW": [10.4, 12.2, "at once"]}}}}, "SiO₂": "It wasn't calculated, since this layer isn't shown to stay at any of these temperatures, by any of the methods."}, "precursor_on_a_layer_with_one_molecule_missing": {"Mo(110)": {"note": "These take the layer as given, though r²SCAN+rVV10 doesn't show it to stay at 150 or 250 or 350 °C.", "cell": "1.54 nm², with 200 atoms in the slab and its layer, 2×2 k-points and a cutoff of 540 eV", "not_searched": ["The clean face's reaction Si(OH)(OtBu)₃ → C₁₂H₂₇O₄Si* + H*, by O–H scission wasn't searched here."], "whole_molecule": {"held_by": "no bond or hydrogen bond, going by distances", "shortest_distances_Å": {"its H to an inhibitor's H": 2.01}, "height_of_its_Si_above_the_undisturbed_layer's_highest_heavy_atom_Å": 2.4, "bader_charge_of_the_bound_molecule_e": 0.0, "binding_energy_eV": {"r²SCAN+rVV10": -0.77, "rev-vdW-DF2": -0.69, "optB88-vdW": -1.04, "spread": "0.35 eV (45%)"}, "vibrations": "estimated", "desorption": {"log10_rate_constant_per_second": {"r²SCAN+rVV10": [11.8, "at once", "at once"], "rev-vdW-DF2": [12.8, "at once", "at once"], "optB88-vdW": [8.6, 10.7, 12.2], "spread": [4.2, null, null]}}}}, "SiO₂": "It wasn't calculated, since this layer isn't shown to stay at any of these temperatures, by any of the methods."}, "comparison": {"about": "These are calculated steps on ideal slabs, and no forecast of whether or where a film grows, even where the methods agree. A rule that we built on such steps called 22 of 50 published cases of selective deposition rightly (44%), where always saying “no selectivity” gets 25. What follows comes from the same states as the rates above. The precursor's uptake is how often an empty site gains it for at least a second. Where the bound molecule stays that long, every collision is assumed to count, less any that a calculated saddle before that state turns back. Otherwise it's the collisions times the chance of its likeliest reaction that leaves its central atom there. It has a range where a product can fall back or carry that atom off, or where the whole molecule, if it ignored its neighbours, would fill most sites but leaves within a second, as the further step that uses that state up takes a second or no time. Where r²SCAN+rVV10 has a by-product leave within that second, its calculated exit is the further step, and gives no range. By our own criterion the inhibitor stays where a lone molecule takes the layer's form within 100 s at 100 Pa, and then can't return to the gas within a second. A form that loses an H to a metal, or an acidic one to a bare metallic nitride's N or a metal's adsorbed O (whose hop to the metal is assumed), stays instead unless it's over 0.2 eV uphill in free energy, with that H adsorbed or gone as H₂ at 0.1 Pa, and always where we lack the H's energy. The layer is then taken to be complete, unless heat removes one of its molecules, or takes one over the top of a scission on a metal (other than a β hydrogen's), within a second, which may only thin it, and the precursor then has no rate. Nor has it where a form that wouldn't last crosses such a top, or loses one of two fragments other than H, sooner than it returns to the gas. Otherwise, where no form stays the surface is taken to be clean, though a few molecules may still break there, and where only another form does, whose layer wasn't calculated, the precursor has no rate. A layer is full by our own cut-off on what a further molecule gains, and a missing molecule's site is as it was before the inhibitor came. Further bonds, cross-links and reactions of a molecule's leftover ligands are left out, and only a few sorts of loss were searched. A form that has given off a by-product is assumed not to return, though on a hydroxylated oxide it might, by taking a neighbouring OH's proton.", "the_inhibitor's_fate": {"Mo(110)": {"r²SCAN+rVV10": ["thins or decomposes", "thins or decomposes", "thins or decomposes"], "rev-vdW-DF2": ["thins or decomposes", "thins or decomposes", "thins or decomposes"], "optB88-vdW": ["thins or decomposes", "thins or decomposes", "thins or decomposes"]}, "SiO₂": {"r²SCAN+rVV10": ["reacts too slowly to stay", "reacts too slowly to stay", "reacts too slowly to stay"], "rev-vdW-DF2": ["reacts too slowly to stay", "reacts too slowly to stay", "reacts too slowly to stay"], "optB88-vdW": ["reacts too slowly to stay", "reacts too slowly to stay", "reacts too slowly to stay"], "HSE06-D3(BJ)": ["reacts too slowly to stay", "reacts too slowly to stay", "reacts too slowly to stay"], "ωB97M-V": ["reacts too slowly to stay", "reacts too slowly to stay", "reacts too slowly to stay"]}}, "log10_of_the_precursor's_uptake_on_Mo(110)_over_that_on_SiO₂": {"without the inhibitor": {"r²SCAN+rVV10": ["0.0 to 4.1", "4.7 to 6.1", "5.1 to 6.9"], "rev-vdW-DF2": ["0.0 to 5.4", "5.5 to 7.8", "5.8 to 7.7"], "optB88-vdW": [0.0, "0.0 to 3.9", "2.9 to 4.6"], "spread": [5.4, 5.5, 3.1]}}, "at_250_C": {"without the inhibitor": "By r²SCAN+rVV10, on Mo(110) the precursor is taken up by reacting (Si(OH)(OtBu)₃ → Si(OH)(OtBu)₂* + OtBu*), at about 10^4 s⁻¹. On SiO₂ the precursor is taken up by reacting (Si(OH)(OtBu)₃ → C₁₂H₂₇O₄Si* + H*, by O–H scission, opening one of the face's Si–O bonds), at about 10^-2 s⁻¹, or at about 10^-1 s⁻¹ if that product, which can fall back, is used up at once. Its calculated uptake is at least tenfold faster on Mo(110) by r²SCAN+rVV10 and rev-vdW-DF2, but left undecided between the two by optB88-vdW. It's over 1 s⁻¹ on both by optB88-vdW."}}, "run_times": {"about": "Measured hours of all the calculations that this pair draws on, most of which other records share. A card is a GPU.", "programs": ["dft", "dft", "PET-MAD-S 1.6.0", "dft-python", "simple-dftd3 1.7"], "r²SCAN+rVV10": {"core_hours": 2150.35}, "rev-vdW-DF2": {"core_hours": 284.64}, "optB88-vdW": {"core_hours": 278.45}, "HSE06-D3(BJ)": {"core_hours": 31.9, "card_hours": 0.09}, "ωB97M-V": {"core_hours": 101.94, "card_hours": 0.15}, "searches, and other runs": {"core_hours": 949.2, "card_hours": 0.33}}}